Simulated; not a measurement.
{"formula": "MnOSe", "space_group": "Pnma", "property": "phonon spectrum", "method": {"name": "harmonic phonons by finite displacements in r²SCAN+rVV10", "program": "The DFT code for the forces and phonopy 4.13 for the interpolation, with our own scripts for the force constants and sums", "known_error": "In our tests of r²SCAN on magnetic insulators, mostly with a U, the highest optical frequency at Γ, without any longitudinal shift, was typically 1% from the measured one and at worst 35% (17 crystals), and the entropy, which lacks the spins' part, up to 22% too low (4)."}, "notes": ["The force constants are from frozen waves at 10 distinct wavevectors, on a superlattice that is at least 12 Å across. The softest waves were calculated again with more k-points.", "Its magnetic state has less symmetry than its space group, as has any distortion that comes with it, which can split modes, and where it makes two kinds of one named point, the softer is listed.", "The band gap in r²SCAN+rVV10 is too small for Born charges, so the LO–TO splitting is left out near Γ, and the top of each band of modes may be too low. So may the highest frequency, and any gap between the bands may be too wide or not be real.", "The sums over the modes are given whether or not the crystal survives to each temperature, and leave out anharmonicity, thermal expansion and the spins' part.", "An instability between the calculated wavevectors could be missed, as could a weak one to a uniform strain.", "The Debye temperature is that of a Debye spectrum with the same mean frequency, and can lie far from the usual one, which rests on the sound waves.", "The dispersion's lines are in the reciprocal axes of the conventional cell, and run from Γ up to the wave that doubles the primitive cell. A point with * is interpolated, which is least sure for the lowest branches, and can make a real mode imaginary. The moments make some equivalent directions unlike. Each line is only one of those, and its indices don't say which. Without the LO–TO splitting, its longitudinal modes may be too low at ζ = 0, and any interpolated point is less sure.", "Wavevectors q are in the reciprocal axes of the conventional cell.", "The remaining notes are on the crystal's structure and ground state.", "Without a U, the gap in r²SCAN+rVV10 of a compound with moments on an open d shell can be several times too narrow.", "r²SCAN+rVV10 can choose the wrong magnetic order, or give one to a crystal that really has none."], "caution": "Some of these results are doubtful; see the notes after them.", "structure": {"cell": {"a": 5.494, "b": 3.168, "c": 10.77}, "sites": [["Mn", "4c", 0.2161, 0.25, 0.0003], ["O", "4c", 0.4161, 0.25, 0.5848], ["Se", "4c", 0.0784, 0.25, 0.3641]], "relaxed_in": "r²SCAN+rVV10", "starting_structure": "a calculated one from the Alexandria database"}, "values": {"has_imaginary_modes": false, "highest_frequency_cm-1": 587, "optical_frequencies_at_gamma_cm-1": [24, 31, 56, 128, 135, 136, 138, 174, 176, 206, 208, 218, 221, 234, 235, 235, 236, 251, 254, 324, 325, 380, 384, 417, 423, 441, 444, 466, 469, 506, 508, 524, 532], "frequencies_at_zone_boundary_cm-1": {"q = (0, 0, 1/2)": [17, 17, 21, 21, 39, 39, 131, 132, 137, 137, 175, 175, 207, 207, 220, 220, 234, 235, 235, 236, 252, 252, 324, 325, 382, 382, 419, 420, 442, 442, 469, 469, 507, 508, 528, 529], "q = (1/2, 0, 0)": [63, 63, 78, 78, 97, 97, 100, 100, 138, 138, 146, 146, 189, 189, 207, 208, 234, 234, 251, 252, 280, 281, 317, 318, 397, 398, 413, 414, 439, 440, 469, 469, 524, 527, 583, 587], "q = (1/2, 0, 1/2)": [63, 64, 77, 78, 98, 98, 99, 100, 139, 139, 145, 145, 189, 189, 207, 208, 234, 234, 251, 252, 280, 281, 317, 318, 397, 398, 412, 413, 440, 440, 468, 469, 526, 528, 582, 587], "q = (0, 1/2, 1/2)": [114, 114, 116, 116, 161, 161, 163, 163, 175, 175, 177, 177, 236, 236, 238, 238, 256, 256, 257, 257, 288, 288, 290, 290, 412, 412, 414, 414, 433, 433, 443, 443, 531, 531, 533, 533], "q = (0, 1/2, 0)": [114, 114, 116, 116, 161, 161, 163, 163, 176, 176, 176, 176, 237, 237, 237, 237, 256, 256, 257, 257, 288, 288, 290, 290, 413, 413, 413, 413, 437, 437, 439, 439, 527, 527, 537, 537], "q = (1/2, 1/2, 0)": [123, 123, 123, 123, 147, 147, 147, 147, 180, 180, 180, 180, 223, 223, 224, 224, 242, 242, 242, 242, 305, 305, 305, 305, 404, 404, 406, 406, 435, 435, 435, 435, 522, 522, 524, 524], "q = (1/2, 1/2, 1/2)": [123, 123, 123, 123, 147, 147, 147, 147, 180, 180, 180, 180, 223, 223, 224, 224, 242, 242, 242, 242, 305, 305, 305, 305, 404, 404, 406, 406, 435, 435, 435, 435, 522, 522, 524, 524]}, "dispersion_cm-1": {"(ζ, 0, 0)": {"ζ = 0": [0, 0, 0, 24, 31, 56, 128, 135, 136, 137, 174, 176, 206, 208, 218, 221, 234, 235, 235, 236, 251, 254, 324, 325, 380, 384, 417, 423, 441, 444, 466, 469, 506, 508, 524, 532], "ζ = 1/4*": [26, 47, 52, 53, 81, 84, 111, 114, 128, 130, 168, 171, 197, 199, 207, 208, 234, 234, 249, 251, 265, 269, 316, 318, 387, 392, 414, 419, 437, 438, 474, 477, 522, 528, 546, 550], "ζ = 1/2": [63, 63, 78, 78, 97, 97, 100, 100, 138, 138, 146, 146, 189, 189, 207, 208, 234, 234, 251, 252, 280, 281, 317, 318, 397, 398, 413, 414, 439, 440, 469, 469, 524, 527, 583, 587]}, "(0, ζ, 0)": {"ζ = 0": [0, 0, 0, 24, 31, 56, 128, 135, 136, 137, 174, 176, 206, 208, 218, 221, 234, 235, 235, 236, 251, 254, 324, 325, 380, 384, 417, 423, 441, 444, 466, 469, 506, 508, 524, 532], "ζ = 1/4*": [56, 60, 99, 106, 128, 129, 137, 138, 169, 169, 170, 171, 225, 229, 231, 233, 243, 244, 244, 245, 274, 275, 310, 312, 402, 406, 423, 428, 431, 444, 450, 452, 508, 517, 520, 526], "ζ = 1/2": [114, 114, 116, 116, 161, 161, 163, 163, 176, 176, 176, 176, 237, 237, 237, 237, 256, 256, 257, 257, 288, 288, 290, 290, 413, 413, 413, 413, 437, 437, 439, 439, 527, 527, 537, 537]}, "(0, 0, ζ)": {"ζ = 0": [0, 0, 0, 24, 31, 56, 128, 135, 136, 137, 174, 176, 206, 208, 218, 221, 234, 235, 235, 236, 251, 254, 324, 325, 380, 384, 417, 423, 441, 444, 466, 469, 506, 508, 524, 532], "ζ = 1/4*": [10, 11, 21, 23, 28, 52, 129, 134, 136, 137, 174, 176, 206, 207, 219, 221, 234, 235, 235, 236, 251, 253, 324, 325, 380, 384, 417, 422, 441, 444, 467, 469, 506, 508, 526, 531], "ζ = 1/2": [17, 17, 21, 21, 39, 39, 131, 132, 137, 137, 175, 175, 207, 207, 220, 220, 234, 235, 235, 236, 252, 252, 324, 325, 382, 382, 419, 420, 442, 442, 469, 469, 507, 508, 528, 529]}}, "density_of_states": {"bin_width_cm-1": 40, "percent_of_modes": [1, 4, 8, 12, 9, 12, 13, 8, 0, 2, 14, 6, 2, 9, 0]}, "mean_frequency_cm-1": 280, "mean_frequency_by_element_cm-1": {"Mn": 260, "O": 419, "Se": 161}, "debye_temperature_of_the_mean_frequency_K": 537, "widest_gap_cm-1": 55, "branch_groups": [{"branches": 12, "range_cm-1": [0, 182], "kinetic_energy_percent": {"Se": 73, "Mn": 22}}, {"branches": 12, "range_cm-1": [189, 325], "kinetic_energy_percent": {"Mn": 61, "Se": 26, "O": 12}}, {"branches": 8, "range_cm-1": [380, 478], "kinetic_energy_percent": {"O": 83, "Mn": 17}}, {"branches": 4, "range_cm-1": [505, 587], "kinetic_energy_percent": {"O": 83, "Mn": 17}}], "zero_point_energy_meV_per_atom": 52.1, "vibrational_free_energy_meV_per_atom": {"50 K": 52, "100 K": 50, "200 K": 38, "298 K": 18, "600 K": -84, "1000 K": -275}, "vibrational_entropy_J_per_K_mol_atoms": {"50 K": 1.8, "100 K": 6.3, "200 K": 16.0, "298 K": 23.7, "600 K": 39.6, "1000 K": 51.9}, "isochoric_heat_capacity_J_per_K_mol_atoms": {"50 K": 3.7, "100 K": 9.9, "200 K": 17.7, "298 K": 21.0, "600 K": 23.8, "1000 K": 24.5}, "isochoric_specific_heat_at_298_K_J_per_g_K": 0.42, "mean_on_site_force_constant_N_per_m": {"Mn": 262, "O": 177, "Se": 138}, "rms_displacement_along_one_axis_at_298_K_Å": {"Mn": 0.086, "O": 0.094, "Se": 0.092}, "rms_displacement_along_one_axis_at_0_K_Å": {"Mn": 0.04, "O": 0.055, "Se": 0.04}, "rms_displacement_by_axis_at_298_K_Å": {"Mn": {"a": 0.069, "b": 0.074, "c": 0.11}, "O": {"a": 0.081, "b": 0.086, "c": 0.111}, "Se": {"a": 0.083, "b": 0.085, "c": 0.105}}}, "ground_state": {"method": "r²SCAN+rVV10", "program": "dft", "energy_above_hull_meV_per_atom": 141, "magnetic_order": "antiferromagnetic"}, "notes_on_the_results": {"notes": ["With so small a gap the electrons are smeared by 0.15 eV, as a metal's are, which can put some of them across it.", "The zone's boundary is listed only where a wave doubles the cell. The softest mode there has 53% of its kinetic energy on Se, 37% on Mn and 10% on O, and moves the atoms mostly along b.", "The displacements are rough, since they rest on long waves that slide layers, chains or molecules past one another.", "The forces are those of its calculated antiferromagnetic order at 0 K.", "The remaining notes are on the crystal's structure and ground state.", "In its magnetic order, a distortion strains the crystal by up to 0.3%, which is averaged out in the structure that is given."]}, "run_times": {"this_property": ["r²SCAN+rVV10 single point, 146 runs (spin-polarised): from 43 s (24 atoms, 192 k-points) to 14 min (96 atoms, 48 k-points) on 16 vCPUs, summing to 13 h.", "phonopy, phonon spectrum and thermal properties from given force constants (12 atoms): 2 s on 4 vCPUs (Intel Xeon).", "phonopy, phonon density of states from given force constants (12 atoms): 2 s on 4 vCPUs (Intel Xeon).", "phonopy, phonon dispersion from given force constants (12 atoms): 1 s on 4 vCPUs (Intel Xeon).", "Together these used 211 vCPU-hours."]}}